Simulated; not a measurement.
{"formula": "AuGaTe4", "space_group": "C2/m", "property": "Mössbauer parameters", "of": {"nucleus": "197Au"}, "method": {"name": "r²SCAN+rVV10", "program": "dft", "known_error": "Those of linear gold(I) were 11 to 38% too small, and those of square-planar gold(III) up to 1.9 mm/s off, most of all where the measured one is near zero."}, "notes": ["Spin–orbit coupling is left out, which can move the gradients at and beside Au and Te. In our tests it moved some heavy elements' by next to nothing, and Bi's in Bi₂Se₃ by over half."], "values": {"sites": {"Au": {"isomer_shift_mm_per_s": null, "quadrupole_splitting_mm_per_s": -2.06, "Vzz_1e21_V_per_m2": -19.3, "asymmetry": 0.19, "Vzz_axis": "towards a neighbouring Te"}}}, "structure": {"cell": {"a": 12.913, "b": 4.109, "c": 7.147, "beta": 122.32}, "sites": [["Au", "2a", 0, 0, 0], ["Ga", "2d", 0, 0.5, 0.5], ["Te", "4i", 0.1306, 0, 0.443], ["Te", "4i", 0.3457, 0, 0.0312]], "relaxed_in": "r²SCAN+rVV10", "starting_structure": "a calculated one from the Alexandria database"}, "ground_state": {"method": "r²SCAN+rVV10", "program": "dft", "energy_above_hull_meV_per_atom": 86, "magnetic_order": "none"}, "notes_on_the_results": {"notes": ["The parameters are for atoms at rest. Velocities are for the γ ray of 77.3 keV. The splitting has the sign of eQVzz, for the ground level's tabulated quadrupole moment Q of +547 mb (Stone, IAEA, INDC(NDS)-0833, 2021).", "At Au the isomer shift comes out as +1.81 mm/s.", "By Löwdin's projections in the DFT code, Au's d orbitals hold 9.60 electrons, and dxy + dx²−y² − (dxz + dyz)/2 − dz² is +0.11, with z along the axis of Vzz. These counts move charge from anions to cations, so they compare only between sites with like neighbours, and to about 0.03 electron. A positive imbalance makes Vzz more positive, but uneven p orbitals, which aren't counted, often outweigh it.", "The isomer shift is against a source in Pt, from the density at the nucleus by a straight line that is fitted to the measured shifts of 12 sites. It misses those by nearly a fifth of their range, so the shift isn't given as a value."]}, "run_times": {"this_property": ["r²SCAN+rVV10 single point with electric field gradients (6 atoms, 2,400 k-points): 65 s on 16 vCPUs (Intel Xeon).", "r²SCAN+rVV10 single point with electric field gradients on a coarser k-mesh as a check (6 atoms, 1,323 k-points): 1.7 min on 4 vCPUs (Intel Xeon).", "r²SCAN+rVV10 single point (6 atoms, 540 k-points): 34 s on 16 vCPUs (Intel Xeon).", "Together these used 33 vCPU-minutes."]}}